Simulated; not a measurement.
{"formula": "Fe2TiIn", "space_group": "P4/mmm", "property": "electric field gradients and quadrupole couplings", "method": {"name": "r²SCAN", "program": "dft", "known_error": "In our tests on 74 crystals, none a known magnet or with a U, 83 quadrupole couplings lay typically 10% from the measured ones, but small ones can be far off, and in four salts with nearly degenerate d orbitals Fe's Mössbauer splittings were mostly 1.6 to 3 times too large."}, "notes": ["The gradients are for atoms at rest. Vzz is the tensor's principal value of largest size. A coupling is the size of eQVzz/h, for the isotope's tabulated quadrupole moment Q (Stone, IAEA, INDC(NDS)-0833, 2021).", "Spin–orbit coupling is left out, which can move the gradients at and beside In. In our tests it moved some heavy elements' by next to nothing, and Bi's in Bi₂Se₃ by over half.", "The gradients are those of the magnetic state, whose order, uneven filling of the orbitals or slight distortion can give a site a gradient or an asymmetry that the structure's symmetry forbids. Where it makes a site's atoms differ, the largest is given. An NQR line leaves out the hyperfine field of that order, which would split it.", "The remaining notes are on the crystal's structure and ground state.", "r²SCAN puts the magnetic metals Cr, Fe and Co too low in energy beside many of their compounds, so one that has been made can seem unstable, most of all where that element is among its competing phases.", "r²SCAN can give a metal moments that are too large, or that the real one lacks, and can choose the wrong order."], "caution": "Some of these results are doubtful; see the notes after them.", "structure": {"cell": {"a": 4.197, "c": 3.458}, "sites": [["Fe", "2e", 0, 0.5, 0.5], ["Ti", "1a", 0, 0, 0], ["In", "1c", 0.5, 0.5, 0]], "relaxed_in": "r²SCAN", "starting_structure": "a guess, made by putting other elements into a known structure and scaling its cell"}, "values": {"sites": {"Fe": {"Vzz_1e21_V_per_m2": -3.53, "asymmetry": 0.11}, "Ti": {"Vzz_1e21_V_per_m2": -1.79, "asymmetry": 0.0, "isotope": "49Ti", "quadrupole_coupling_size_MHz": 10.7, "highest_NQR_line_MHz": 2.29}, "In": {"Vzz_1e21_V_per_m2": 8.25, "asymmetry": 0.0, "Vzz_axis": "along c", "isotope": "115In", "quadrupole_coupling_size_MHz": 154, "highest_NQR_line_MHz": 25.7}}}, "ground_state": {"method": "r²SCAN", "program": "dft", "energy_above_hull_meV_per_atom": 203, "magnetic_order": "ferrimagnetic"}, "notes_on_the_results": {"notes": ["By Löwdin's projections, In's p orbital along the axis of Vzz holds 0.84 electrons, and the two across it 1.04 each on average. These counts move charge from anions to cations, so they compare only between sites with like neighbours, and to about 0.03 electron. In our tests an imbalance of under 0.2 electron followed the gradient poorly.", "At Fe and Ti, a coarser mesh of k-points may change the gradient by up to a quarter, or by 0.04 × 10²¹ V/m² where it is small.", "The remaining notes are on the crystal's structure and ground state.", "Another structure of this formula, one from the Materials Project in space group Fm-3m, lies 27 meV per atom below the crystal."]}, "run_times": {"this_property": ["r²SCAN single point with electric field gradients, 2 runs (4 atoms, spin-polarised): 24 s (6,272 k-points) and 60 s (15,884 k-points) on 16 vCPUs (AMD EPYC).", "r²SCAN single point (4 atoms, 3,328 k-points, spin-polarised): 63 s on 4 vCPUs (AMD EPYC).", "Together these used 27 vCPU-minutes."]}}